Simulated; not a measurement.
{"formula": "MgHgCd2S4", "space_group": "I-42m", "property": "point defect", "of": {"defect": "La on Hg's site"}, "method": {"name": "HSE06 supercell at one k-point, with the atoms held where r²SCAN+rVV10 left them after a search in PBEsol, and corrected for its size", "program": "VASP 6.6.1, with our DFT code for the band gap and the permittivities, and pydefect 0.10.1 for the correction", "known_error": "Twenty donors' levels were 0.13 eV from measured ones on average, but the eight deeper than 0.1 eV were 0.3 off and the worst 1.2."}, "notes": ["Charges from +1 to −1 were calculated, in a supercell of 48 atoms whose images lie 10.9 Å apart. There, at one mean-value k-point, away from Γ, VASP relaxed eight defect structures with PBEsol, and then, with r²SCAN+rVV10, the best at each charge that the defect held. A relaxation stops, often at its first step in the second functional, once it is predicted to gain under 4 meV more in the first or 8 meV in the second, and that gain is counted. One that runs out of steps may have up to 50 meV left. The size correction (after Kumagai and Oba) uses a static permittivity of 9.7 to 10.7 by axis.", "VASP then ran HSE06 on three of the defect's structures and on the perfect cell, with the atoms held. Those are the states that were stable in r²SCAN or might become so, and the hybrid hasn't tested any other charge. The valence-band top is the perfect cell's highest level, moved by r²SCAN's step from its k-point to the true top, and the gap of 2.2 eV is HSE06's by our DFT code. These values leave out spin–orbit coupling, which hardly changes the ground state's gap.", "Only the nearest neighbours are listed, so longer bonds may be left out.", "A shallow level's depth isn't the hybrid's own, since the model takes its mass and permittivity from the study in r²SCAN.", "The remaining notes are on the crystal's structure and ground state.", "The gap in r²SCAN+rVV10 is typically 20 to 30% too narrow, by our tests."], "caution": "Some of these results are doubtful; see the notes after them.", "structure": {"cell": {"a": 5.8, "c": 11.644}, "sites": [["Mg", "2a", 0, 0, 0], ["Hg", "2b", 0, 0, 0.5], ["Cd", "4d", 0, 0.5, 0.25], ["S", "8i", 0.2409, 0.2409, 0.1227]], "relaxed_in": "r²SCAN+rVV10", "starting_structure": "a calculated one from the Alexandria database"}, "values": {"host_band_gap_eV": 2.21, "stable_charges": [1, 0], "transition_levels": [{"charges": "+1/0", "above_valence_band_eV": 2.19, "below_conduction_band_eV": 0.03, "kind": "shallow donor"}]}, "ground_state": {"method": "r²SCAN+rVV10", "program": "our DFT code", "energy_above_hull_meV_per_atom": 29, "magnetic_order": "none"}, "notes_on_the_results": {"notes": ["As the Fermi level rises through the gap, the defect's charge goes from +1 to 0. (+1/0) is shallow: no deeper state of its electron was found, and a hydrogen-like model with a calculated band mass of 0.19 free-electron masses binds it by roughly 0.026 eV. No negative state was found to be stable in the gap (though the crossing (+1/−1) lies only 0.32 eV inside the conduction band).", "Counting from the valence-band top, the study from r²SCAN+rVV10's energies, in the same gap, has (+1/0) shallow, about 0.026 eV from the conduction-band bottom by a hydrogen-like model.", "At a charge of +1, it has 4 S at 2.74 Å, where Hg had 4 S at 2.56 Å.", "In HSE06 some of the charge is in a band at a charge of 0, so that state is left out.", "Where La has a partly filled d or f shell, its levels are less sure, since its structures and spins are r²SCAN's, and a hybrid too can misplace such a shell. At a charge of −1 the extra electrons spread widely from each of the search's usual starting structures that settled in PBEsol, whose conduction band lies too low. So three distorted starting structures were relaxed again at a k-point where that band lies 0.58 eV higher. The lowest structure that kept those electrons localised was relaxed in r²SCAN+rVV10 at the usual k-point, and kept them there too.", "These further numbers aren't settled. A state at a charge of 0 isn't counted, since some of the charge is in a band. If it is counted, then by HSE06's own states, at +1, 0 and −1, (+1/0) lies 0.73 eV inside the conduction band. The energy of so spread an electron depends on the cell. At its one k-point, the perfect crystal's lowest empty level lies 0.97 eV above the conduction-band bottom, and the electron gains up to 0.11 eV by exchange with itself."]}, "run_times": {"this_property": ["Our DFT code, r²SCAN single point, 2 runs (8 atoms): 6 s (75 k-points) and 14 s (200 k-points) on 4 vCPUs (Intel Xeon 6975P-C).", "Our DFT code, r²SCAN single point with band energies, 3 runs (8 atoms): from 8 s (75 k-points, bands at 3 k-points) to 12 s (75 k-points, bands at 49 k-points) on 4 vCPUs, summing to 30 s.", "Our DFT code, HSE06 single point (8 atoms, 75 k-points): 26 s on 16 vCPUs (AMD EPYC).", "Our DFT code, r²SCAN DFPT Γ-point phonons, permittivity and Born charges with their ground state (8 atoms, 75 k-points, further k-points of its own for the field's response): 33 s on 16 vCPUs (AMD EPYC).", "pydefect, finite-size charge corrections, 13 runs: 2 to 3 s each on 4 vCPUs, summing to 31 s.", "Its runs, timed or not, include those on the perfect crystal, and the semilocal search for the defect's structures."]}}